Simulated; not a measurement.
{"formula": "BaMgMo2O8", "space_group": "P-3m1", "property": "electric field gradients and quadrupole couplings", "method": {"name": "r²SCAN", "program": "dft", "known_error": "In our tests on 74 crystals, 83 quadrupole couplings of various elements lay typically 10% from the measured ones, and within 25% four times in five, though small ones can be far off."}, "notes": ["The gradients are for atoms at rest. Vzz is the tensor's principal value of largest size. A coupling is the size of eQVzz/h, for the isotope's tabulated quadrupole moment Q (Stone, IAEA, INDC(NDS)-0833, 2021). A site's number counts its element's sites in the structure's order.", "The remaining notes are on the crystal's structure and ground state.", "In a wide-gap oxide of Ti, V, Nb, Ta, Mo or W, the gap in r²SCAN is typically 0 to 15% below the measured edge of absorption, by our tests."], "values": {"sites": {"Ba": {"Vzz_1e21_V_per_m2": -19.9, "asymmetry": 0.0, "isotope": "137Ba", "quadrupole_coupling_size_MHz": 114, "highest_NQR_line_MHz": 56.9}, "Mg": {"Vzz_1e21_V_per_m2": -0.46, "asymmetry": 0.0, "Vzz_axis": "along c", "isotope": "25Mg", "quadrupole_coupling_size_MHz": 2.21, "highest_NQR_line_MHz": 0.662}, "Mo": {"Vzz_1e21_V_per_m2": 6.27, "asymmetry": 0.0, "isotope": "95Mo", "quadrupole_coupling_size_MHz": 3.33, "highest_NQR_line_MHz": 1.0}, "O1": {"Vzz_1e21_V_per_m2": 0.64, "asymmetry": 0.0, "isotope": "17O", "quadrupole_coupling_size_MHz": 0.399, "highest_NQR_line_MHz": 0.12}, "O2": {"Vzz_1e21_V_per_m2": 2.15, "asymmetry": 0.42, "isotope": "17O", "quadrupole_coupling_size_MHz": 1.33, "highest_NQR_line_MHz": 0.387}}}, "structure": {"cell": {"a": 5.715, "c": 7.141}, "sites": [["Ba", "1a", 0, 0, 0], ["Mg", "1b", 0, 0, 0.5], ["Mo", "2d", "1/3", "2/3", 0.247], ["O", "2d", "1/3", "2/3", 0.0018], ["O", "6i", 0.1626, 0.8374, 0.3199]], "relaxed_in": "r²SCAN", "starting_structure": "a calculated one from the Alexandria database"}, "ground_state": {"method": "r²SCAN", "program": "dft", "energy_above_hull_meV_per_atom": 19, "magnetic_order": "none"}, "run_times": {"this_property": ["r²SCAN single point with electric field gradients (12 atoms, 243 k-points): 9 s on 4 vCPUs (AMD EPYC)."]}}